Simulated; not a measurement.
{"series": "surface segregation, as the strain changes (dopant: Sb; crystal: Si; face: (001)-2×1; cover: H)", "what_changes": "the strain", "about": "These values are gathered from the members' own records, and the series may have further members that aren't given here. A pair of members is compared in the methods that have both. The methods disagree on it if two put it in opposite orders, each by more than any stated margin, and it's otherwise too close to tell if one is within that margin. Signs are counted likewise. A percentage is null where the mean size is within the margin. Agreement between methods doesn't show that they're right.", "quantities": [{"quantity": "the segregation energy from a deep layer to the lowest site in the outermost layer of the atoms that it replaces, with any cover left in place, in eV", "methods_and_checks": ["Plane-wave PAW DFT on slabs in VASP 6.6.1, with no zero-point terms. The structures were relaxed with r²SCAN+rVV10, and any other method is a single point on those. This sort of step missed our check against measurements. Against 6 measured segregation enthalpies on Si(001) and Ge(001), r²SCAN+rVV10 was off by 0.29 eV on average (53% of their mean size), and too low in 4. On the same structures the error was 0.30 eV (53%) in HSE06-D3(BJ), 0.26 eV (47%) in rev-vdW-DF2, 0.28 eV (51%) in RPBE. Of 9 differences over 0.3 eV between those cases, r²SCAN+rVV10 had the right sign in 8, and was off by 0.39 eV (72%) on average. The references are all one laboratory's, from growth that may not have reached equilibrium, and no compound was checked. These checks, and any counts of repeated searches, are from calculations in our DFT code, another code. On our DFT code's structures for 81 cases, VASP's barriers and energies differed from that code's by a mean 0.016 eV in r²SCAN+rVV10 (1.4% of their mean size), by 0.009 eV or less in HSE06-D3(BJ) and RPBE (under 1%), and by 0.031 eV in rev-vdW-DF2 (3%). In the 38 quickest of 64 cases that were repeated whole, r²SCAN+rVV10's values differed by a median 0.013 eV (1%). But three of those searches ended with another path or site, and had values up to fourfold, or 1.5 eV, apart. RPBE has no dispersion term, so can put a state that dispersion binds, as it does a large adsorbed molecule, far too high. The methods' agreement is therefore also counted without it. "], "members": [{"member": "strained by −3.0% in its plane", "note": "Its own record lists a doubt.", "HSE06-D3(BJ)": 0.44}, {"member": "strained by −1.5% in its plane", "note": "Its own record lists a doubt.", "HSE06-D3(BJ)": 0.44, "rev-vdW-DF2": 0.3, "RPBE": 0.3}, {"member": "none", "note": "Its own record lists a doubt.", "HSE06-D3(BJ)": 0.42, "rev-vdW-DF2": 0.31, "RPBE": 0.3}, {"member": "strained by +1.5% in its plane", "note": "Its own record lists a doubt.", "rev-vdW-DF2": 0.26, "RPBE": 0.26}]}, {"quantity": "the segregation energy from a deep layer to the lowest site in the second outermost layer of the atoms that it replaces, with any cover left in place, in eV", "methods_and_checks": ["Plane-wave PAW DFT on slabs in VASP 6.6.1, with no zero-point terms. The structures were relaxed with r²SCAN+rVV10, and any other method is a single point on those. This sort of step missed our check against measurements. Against 6 measured segregation enthalpies on Si(001) and Ge(001), r²SCAN+rVV10 was off by 0.29 eV on average (53% of their mean size), and too low in 4. On the same structures the error was 0.30 eV (53%) in HSE06-D3(BJ), 0.26 eV (47%) in rev-vdW-DF2, 0.28 eV (51%) in RPBE. Of 9 differences over 0.3 eV between those cases, r²SCAN+rVV10 had the right sign in 8, and was off by 0.39 eV (72%) on average. The references are all one laboratory's, from growth that may not have reached equilibrium, and no compound was checked. These checks, and any counts of repeated searches, are from calculations in our DFT code, another code. On our DFT code's structures for 81 cases, VASP's barriers and energies differed from that code's by a mean 0.016 eV in r²SCAN+rVV10 (1.4% of their mean size), by 0.009 eV or less in HSE06-D3(BJ) and RPBE (under 1%), and by 0.031 eV in rev-vdW-DF2 (3%). In the 38 quickest of 64 cases that were repeated whole, r²SCAN+rVV10's values differed by a median 0.013 eV (1%). But three of those searches ended with another path or site, and had values up to fourfold, or 1.5 eV, apart. RPBE has no dispersion term, so can put a state that dispersion binds, as it does a large adsorbed molecule, far too high. The methods' agreement is therefore also counted without it. "], "members": [{"member": "strained by −3.0% in its plane", "note": "Its own record lists a doubt.", "r²SCAN+rVV10": 0.02, "HSE06-D3(BJ)": 0.1, "rev-vdW-DF2": 0.01, "RPBE": 0.02}, {"member": "strained by −1.5% in its plane", "note": "Its own record lists a doubt.", "r²SCAN+rVV10": -0.01, "HSE06-D3(BJ)": 0.06, "rev-vdW-DF2": -0.02, "RPBE": -0.01}, {"member": "none", "note": "Its own record lists a doubt.", "r²SCAN+rVV10": -0.07, "HSE06-D3(BJ)": -0.03, "rev-vdW-DF2": -0.06, "RPBE": -0.06}, {"member": "strained by +1.5% in its plane", "note": "Its own record lists a doubt.", "HSE06-D3(BJ)": -0.06}]}, {"quantity": "the segregation energy from a deep layer to a bare top site, whose covering atom goes to the gas as half a molecule, in eV", "methods_and_checks": ["Plane-wave PAW DFT on slabs in VASP 6.6.1, with no zero-point terms. The structures were relaxed with r²SCAN+rVV10, and any other method is a single point on those. This sort of step missed our check against measurements. Against 6 measured segregation enthalpies on Si(001) and Ge(001), r²SCAN+rVV10 was off by 0.29 eV on average (53% of their mean size), and too low in 4. On the same structures the error was 0.30 eV (53%) in HSE06-D3(BJ), 0.26 eV (47%) in rev-vdW-DF2, 0.28 eV (51%) in RPBE. Of 9 differences over 0.3 eV between those cases, r²SCAN+rVV10 had the right sign in 8, and was off by 0.39 eV (72%) on average. The references are all one laboratory's, from growth that may not have reached equilibrium, and no compound was checked. These checks, and any counts of repeated searches, are from calculations in our DFT code, another code. On our DFT code's structures for 81 cases, VASP's barriers and energies differed from that code's by a mean 0.016 eV in r²SCAN+rVV10 (1.4% of their mean size), by 0.009 eV or less in HSE06-D3(BJ) and RPBE (under 1%), and by 0.031 eV in rev-vdW-DF2 (3%). In the 38 quickest of 64 cases that were repeated whole, r²SCAN+rVV10's values differed by a median 0.013 eV (1%). But three of those searches ended with another path or site, and had values up to fourfold, or 1.5 eV, apart. RPBE has no dispersion term, so can put a state that dispersion binds, as it does a large adsorbed molecule, far too high. The methods' agreement is therefore also counted without it. "], "members": [{"member": "strained by −3.0% in its plane", "note": "Its own record lists a doubt.", "r²SCAN+rVV10": -1.3, "HSE06-D3(BJ)": -1.26, "rev-vdW-DF2": -1.28, "RPBE": -1.38}, {"member": "strained by −1.5% in its plane", "note": "Its own record lists a doubt.", "r²SCAN+rVV10": -1.29, "HSE06-D3(BJ)": -1.26, "rev-vdW-DF2": -1.27, "RPBE": -1.37}, {"member": "none", "note": "Its own record lists a doubt.", "r²SCAN+rVV10": -1.28, "HSE06-D3(BJ)": -1.22, "rev-vdW-DF2": -1.28, "RPBE": -1.41}, {"member": "strained by +1.5% in its plane", "note": "Its own record lists a doubt.", "r²SCAN+rVV10": -1.16, "HSE06-D3(BJ)": -1.03, "rev-vdW-DF2": -1.21, "RPBE": -1.39}], "agreement": {"margin": 0.03, "all methods but RPBE": {"on_each_member's_sign": {"agree": 4, "disagree": 0}, "on_each_pair's_order": {"agree": 3, "disagree": 0, "too_close_to_tell": 3}}, "all methods": {"on_each_member's_sign": {"agree": 4, "disagree": 0}, "on_each_pair's_order": {"agree": 0, "disagree": 1, "too_close_to_tell": 5}}, "HSE06-D3(BJ) against r²SCAN+rVV10": {"on_each_member's_sign": {"agree": 4, "disagree": 0}, "on_each_pair's_order": {"agree": 3, "disagree": 0, "too_close_to_tell": 3}, "mean_difference": 0.065, "mean_absolute_difference_as_percent_of_the_mean_size": 5.2, "mean_absolute_difference_in_changes_between_members_as_percent_of_their_mean_size": 74.4}, "rev-vdW-DF2 against r²SCAN+rVV10": {"on_each_member's_sign": {"agree": 4, "disagree": 0}, "on_each_pair's_order": {"agree": 3, "disagree": 0, "too_close_to_tell": 3}, "mean_difference": -0.0025, "mean_absolute_difference_as_percent_of_the_mean_size": 1.8, "mean_absolute_difference_in_changes_between_members_as_percent_of_their_mean_size": 53.5}, "RPBE against r²SCAN+rVV10": {"on_each_member's_sign": {"agree": 4, "disagree": 0}, "on_each_pair's_order": {"agree": 0, "disagree": 0, "too_close_to_tell": 6}, "mean_difference": -0.13, "mean_absolute_difference_as_percent_of_the_mean_size": 10.3, "mean_absolute_difference_in_changes_between_members_as_percent_of_their_mean_size": 116.3}}}]}